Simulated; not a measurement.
{"formula": "CaLu2O4", "space_group": "Pnma", "property": "spin–orbit splittings at the band edges", "method": {"name": "r²SCAN with spin–orbit coupling", "program": "dft", "known_error": "In our tests on 11 semiconductors with no atom heavier than tellurium, r²SCAN's split-off energies were typically 5% under the measured ones (in Carrier and Wei, arXiv:cond-mat/0403409), while its gaps are usually too narrow, and its spin splittings have had only one test against measurement (Sakano et al., arXiv:1205.3005)."}, "notes": ["The bands, and so the gap, were made self-consistent with spin–orbit coupling, with no atom moved.", "The crystal has an inversion, which with time reversal keeps every level twofold, so no band's spins are split.", "r²SCAN puts lutetium's filled 4f level too high, so it may form the valence top here or mix into it, where a real crystal's doesn't.", "The remaining notes are on the crystal's structure and ground state.", "The gap in r²SCAN is typically 20 to 30% too narrow, by our tests."], "values": {"r²SCAN_gap_without_the_coupling_eV": 4.04, "r²SCAN_gap_with_the_coupling_eV": 3.84, "valence_top_at": "Γ", "conduction_bottom_at": "Γ", "valence_spin_splitting_meV": 0, "valence_spin_splitting_coefficient_α_eV_Å": 0, "conduction_spin_splitting_meV": 0, "conduction_spin_splitting_coefficient_α_eV_Å": 0}, "structure": {"cell": {"a": 9.695, "b": 3.285, "c": 11.549}, "sites": [["Ca", "4c", 0.2454, 0.25, 0.1489], ["Lu", "4c", 0.0771, 0.25, 0.8895], ["Lu", "4c", 0.0783, 0.25, 0.3875], ["O", "4c", 0.0783, 0.25, 0.58], ["O", "4c", 0.2868, 0.25, 0.8186], ["O", "4c", 0.3686, 0.25, 0.5216], ["O", "4c", 0.4906, 0.25, 0.2857]], "relaxed_in": "r²SCAN", "starting_structure": "a measured one from the Crystallography Open Database"}, "ground_state": {"method": "r²SCAN", "program": "dft", "energy_above_hull_meV_per_atom": 32, "magnetic_order": "none"}, "notes_on_the_results": {"notes": ["Without the coupling, neither edge is a threefold level that lies clear of the other bands, so no split-off energy is given."]}, "run_times": {"this_property": ["r²SCAN+SOC single point with band energies (28 atoms, 24 k-points, with a search for the band edges): 27 min on 16 vCPUs (AMD EPYC)."]}}